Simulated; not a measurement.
{"formula": "YbMo6Se8", "space_group": "R-3", "property": "surface energy and work function", "of": {"face": "(1 1 -2 0)", "termination": "half a plane of Se, with half a plane of Se at 1.20 Å and Mo at 1.47 Å beneath it as cut"}, "method": {"name": "r²SCAN on a slab", "program": "dft", "known_error": "In our r²SCAN tests on four faces of Fe and Ni, work functions were 0.25 to 1.0 eV too low, and Fe's mean surface energy matched measurement; other magnets' are untested."}, "notes": ["The slab was started in the crystal's magnetic order, and no other was tried at the face.", "The surface stress is rough: in our test on one face of a metal, it went from 0.8 to 1.9 N/m with the mesh and the thickness.", "The cut isn't flat, but goes round some atoms.", "The cut breaks 6.1 Mo–Se (2.76 Å) and 6.1 Yb–Se (3.15 Å) bonds per nm², for the two new faces together.", "The slab is bare and stoichiometric. A learned potential (PET-OMat) chose its cut and starting positions, from which r²SCAN relaxed it. A reconstruction may have been missed, and no other thickness was tried.", "The values leave out spin–orbit coupling.", "The remaining notes are on the crystal's structure and ground state.", "r²SCAN binds trivalent Yb too weakly, by about 0.6 eV for each Yb atom beyond its usual error, and divalent YbCl₂ by 0.4, in our tests against measurement. It also puts Yb's filled 4f levels too high, which narrows the gap of a compound of divalent Yb or closes it."], "caution": "The crystal's structure or ground state is in some doubt; see the notes after the results.", "structure": {"cell": {"a": 9.55, "c": 11.864}, "sites": [["Yb", "3a", 0, 0, 0], ["Mo", "18f", 0.0167, 0.1684, 0.4065], ["Se", "6c", 0, 0, 0.2381], ["Se", "18f", 0.0021, 0.6266, 0.749]], "relaxed_in": "r²SCAN", "starting_structure": "a calculated one from the Materials Project", "slab": {"atoms": 45, "thickness_A": 14.3, "surface_cell": {"a": 6.79, "b": 9.64, "gamma": 89.2}}}, "values": {"surface_energy_J_per_m2": 0.43, "work_function_eV": 5.18, "tensile_surface_stress_averaged_over_directions_N_per_m": 1.0, "outer_atoms_move_out_from_slab_middle_A": {"Se": 0.06}}, "ground_state": {"method": "r²SCAN", "program": "dft", "energy_above_hull_meV_per_atom": 0, "magnetic_order": "ferromagnetic", "kind_of_order_is_decided_in_this_method": false}, "notes_on_the_results": {"notes": ["The remaining notes are on the crystal's structure and ground state.", "The magnetic order is undecided, since the lowest states are too close to rank with confidence. DFT often gives a metal weak moments that the real one lacks, so this one's may not be real.", "The ground state's Fermi level lies about 0.3 eV below a gap of about 1.2 eV, with 2 holes between them for every 15 atoms."]}, "run_times": {"this_property": ["The learned potential PET-OMat, first guess at the structure, which DFT may not use (15 atoms): 9 s on 4 vCPUs (AMD EPYC).", "The learned potential PET-OMat, screening and relaxations of candidate slabs, 3 runs (at most 96 atoms): from 77 s (1 face) to 4.8 min (15 faces) on 16 vCPUs, summing to 8.0 min.", "r²SCAN relaxation in a fixed cell, 3 runs (spin-polarised, cell with vacuum, 6 steps): from 2.5 min (45 atoms, 24 k-points) to 9.7 min (60 atoms, 18 k-points) on 16 vCPUs, summing to 18 min.", "r²SCAN single point, 6 runs (spin-polarised): from 2.2 min (15 atoms, 672 k-points) to 6.0 min (45 atoms, 48 k-points, cell with vacuum) on 16 vCPUs, summing to 20 min.", "Together these used 12 vCPU-hours.", "These runs were for 3 cuts of its faces together."]}}